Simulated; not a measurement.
{"formula": "Na3B7O12", "space_group": "P-1", "property": "large polarons", "method": {"name": "r²SCAN, by Fröhlich's model and Feynman's solution of it, from the band masses, the Born charges and the vibrations at Γ", "program": "dft", "known_error": "In our tests on six simple semiconductors and halides, the electrons' coupling lay within 20% of the value that follows from measurements in five (listed by Devreese, arXiv:cond-mat/0004497) and was half of it in CuCl (whose measured phonon we took from memory), and holes, edges of d or f bands and compounds of Pb, Bi or Po weren't tested."}, "notes": ["Masses are in electron masses, at the polar phonons' energy from each band edge, and α is the Fröhlich coupling. The model leaves out short-range forces, which can trap a carrier whatever its α.", "Here k is in the reciprocal vectors of the cell that is given.", "The remaining notes are on the crystal's structure and ground state.", "The gap in r²SCAN is typically 20 to 30% too narrow, by our tests."], "caution": "Some of these results are doubtful; see the notes after them.", "values": {"electron_frohlich_coupling": 2.82, "electron_polaron_binding_meV": 218, "electron_polaron_mass_m_e": 1.2, "hole_frohlich_coupling": 11.3, "hole_polaron_binding_meV": null, "hole_polaron_mass_m_e": null, "mean_longitudinal_polar_phonon_meV": 74}, "structure": {"cell": {"a": 6.649, "b": 8.226, "c": 8.867, "alpha": 95.55, "beta": 100.54, "gamma": 99.5}, "sites": [["Na", "2i", 0.0514, 0.0811, 0.2882], ["Na", "2i", 0.2659, 0.2293, 0.9786], ["Na", "2i", 0.4322, 0.268, 0.6638], ["B", "2i", 0.0989, 0.731, 0.2463], ["B", "2i", 0.1586, 0.4504, 0.2936], ["B", "2i", 0.1881, 0.4947, 0.725], ["B", "2i", 0.2729, 0.8708, 0.0487], ["B", "2i", 0.2886, 0.8468, 0.527], ["B", "2i", 0.4021, 0.9538, 0.8086], ["B", "2i", 0.4888, 0.3052, 0.3061], ["O", "2i", 0.045, 0.5946, 0.6839], ["O", "2i", 0.0994, 0.8154, 0.1067], ["O", "2i", 0.1242, 0.3375, 0.7595], ["O", "2i", 0.1735, 0.8572, 0.3846], ["O", "2i", 0.219, 0.5979, 0.2433], ["O", "2i", 0.2396, 0.9221, 0.9052], ["O", "2i", 0.2756, 0.3315, 0.3165], ["O", "2i", 0.2837, 0.9614, 0.65], ["O", "2i", 0.3946, 0.5411, 0.7325], ["O", "2i", 0.4122, 0.7305, 0.5431], ["O", "2i", 0.4638, 0.1655, 0.1883], ["O", "2i", 0.4706, 0.8771, 0.1342]], "relaxed_in": "r²SCAN", "starting_structure": "a measured one from the Crystallography Open Database"}, "ground_state": {"method": "r²SCAN", "program": "dft", "energy_above_hull_meV_per_atom": 0, "magnetic_order": "none"}, "notes_on_the_results": {"notes": ["ε∞ is 2.32 and ε₀ is 5.04, and 1/ε∞ − 1/ε₀, as a mean over directions, is 0.231. The longitudinal polar modes that screen most lie between 17 and 184 meV. One mean stands for them only roughly.", "Electrons, at Γ: the conductivity mass is 0.66, and α uses ⟨√m⟩² = 0.66. Summed over the polar modes, α is 2.82, and with a mean phonon of 74 meV the length √(ħ/2mω) is 8.8 Å. The polaron is bound by 218 meV, and its mass is 1.2.", "Holes, at a point near k = (0.23, 0.31, −0.42): the conductivity mass is 8.5, and α uses ⟨√m⟩² = 11. Summed over the polar modes, α is 11.30, and with a mean phonon of 74 meV the length √(ħ/2mω) is 2.2 Å. The polaron is bound by 1220 meV, and its mass is 3800. With the band's anisotropy, the coupling is taken to add to the polaron's mass as α = 13.23 would in a round band. By direction and band, the masses run from about 4.5 to 37 or more, so one mass stands for them only roughly. The polaron's binding and mass count as no value, since so strongly coupled a carrier may well trap itself and hop, which a large polaron's model doesn't describe."]}, "run_times": {"this_property": ["r²SCAN DFPT Γ-point phonons, permittivity and Born charges with their ground state (44 atoms, 24 k-points, further k-points of its own for the field's response): 2.3 min on 16 vCPUs (Intel Xeon).", "r²SCAN single point with band energies, 2 runs (44 atoms, 24 k-points): 24 s (bands at 189 k-points) and 1.8 min (bands at 392 k-points) on 16 vCPUs (Intel Xeon).", "Together these used 71 vCPU-minutes."]}}